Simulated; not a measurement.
{"formula": "Pb2O3", "space_group": "P2_1/c", "property": "point defect", "of": {"defect": "interstitial H"}, "method": {"name": "r²SCAN supercell at one k-point, searched from several starting structures in PBEsol, corrected for its size, and set against HSE06's band edges", "program": "VASP 6.6.1, with our DFT code for the band edges and the permittivity, and pydefect 0.10.1 for the correction", "known_error": "This sort of defect wasn't checked systematically, but donors' levels deeper than 0.1 eV were 0.4 eV from measured ones on average, and anion vacancies' 0.6 eV; formation energies were 0.5 eV off for Schottky and Frenkel pairs, nearly all in halides, and a like calculation of neutral oxygen vacancies was 0.8 eV off."}, "notes": ["Charges from +1 to −1 were calculated, in a supercell of 60 atoms whose images lie 9.5 Å apart. There, at one mean-value k-point, away from Γ, VASP relaxed 13 defect structures with PBEsol, and then, with r²SCAN, the best at each charge that the defect held. A relaxation stops, often at its first step in the second functional, once it is predicted to gain under 4 meV more in the first or 8 meV in the second, and that gain is counted. One that runs out of steps may have up to 50 meV left. The size correction (after Kumagai and Oba) uses a static permittivity of 21 to 34 by axis.", "Only its likeliest places were calculated, so a lower one may have been missed. Only the nearest neighbours are listed, so longer bonds may be left out.", "The remaining notes are on the crystal's structure and ground state.", "The gap in r²SCAN is typically 20 to 30% too narrow, by our tests."], "caution": "Some of these results are doubtful; see the notes after them.", "structure": {"cell": {"a": 7.601, "b": 5.673, "c": 7.879, "beta": 113.02}, "sites": [["Pb", "4e", 0.0871, 0.2457, 0.1165], ["Pb", "4e", 0.3876, 0.7423, 0.8499], ["O", "4e", 0.0629, 0.0697, 0.3584], ["O", "4e", 0.1907, 0.5899, 0.551], ["O", "4e", 0.3677, 0.1272, 0.7621]], "relaxed_in": "r²SCAN", "starting_structure": "a calculated one from the Materials Project"}, "values": {"host_band_gap_eV": 2.0, "stable_charges": [1, -1], "further_charges_may_be_stable": true, "transition_levels": [{"charges": "+1/-1", "above_valence_band_eV": 1.6, "below_conduction_band_eV": 0.4}], "formation_energy_with_fermi_level_at_valence_band_top_eV": {"+1": -0.55, "-1": 2.66}, "formation_energy_with_fermi_level_in_mid_gap_eV": 0.45, "growth_for_these_energies": {"chemical_potentials_from_elements_at_0_K_eV": {"H": -1.44}, "in_equilibrium_with": ["the phases into which the crystal would decompose, in its place", "solid Pb₃O₄ from the Materials Project", "solid H₂O from the Materials Project"]}}, "ground_state": {"method": "r²SCAN", "program": "our DFT code", "energy_above_hull_meV_per_atom": 9, "magnetic_order": "none"}, "notes_on_the_results": {"notes": ["Aligned by the mean electrostatic potential, HSE06's valence-band top lies 0.42 eV below r²SCAN's, and its conduction-band bottom 0.18 eV above r²SCAN's, whose gap is 1.40 eV with the supercell's settings. These values leave out spin–orbit coupling, which narrows the ground state's gap by 0.02 eV. Unless it is said below, a deep level stays put while those edges move, so its depth changes by that edge's shift.", "The level (+1/−1) takes more than one electron at once, but there the charge 0 lies 0.04 eV higher with its electron self-trapped (and its self-interaction taken out), so near that a negative U isn't shown.", "At a charge of +1, it has 1 O at 1.00 Å. At a charge of −1, it has 1 O at 1.02 Å, and one O atom has moved 0.7 Å towards it.", "By these energies the crystal can't form from O₂ at 1000 K and 1 bar (−1.10 eV for O), so, of the growths that its competing phases allow, the one that needs the least of that gas is taken, whether or not it is the best. These energies put the crystal 9 meV per atom above its competing phases of other formulas, which is within the functional's error, so it is taken as level with them, which narrows the chemical potentials' range or fixes them. From H₂ gas at 1000 K and 1 bar, whatever else that would form, H⁺ costs −1.27 eV with the Fermi level at the valence-band top.", "The following capture's numbers are only for information, and aren't settled, since one of its two states is never stable. At a charge of 0 the defect can capture a hole from the valence-band top, which frees 1.64 eV. The atoms then move, by 3.3 amu^½ Å in mass-weighted distance, and give 0.75 eV to phonons, so the emission peaks at 0.89 eV. Of that relaxation, 0.21 eV is the correction for the cell's size, mostly for the ions' polarisation beyond it. The motion and its forces are only those within the cell. By the forces that set off that motion, the phonons' mean energy is 51 meV, and so the Huang–Rhys factor is 15. That makes the band 0.46 eV wide at half its height in the cold, and 0.53 eV at 300 K. The two states' parabolas cross 0.26 eV up, which is the classical barrier to capture without light. Any error in HSE06's gap passes into these energies. This capture is at the level (+1/0), 1.64 eV above the valence-band top and 0.36 eV below the conduction-band bottom. That isn't among the levels above, since the state at a charge of 0 misses being stable by 0.04 eV where it comes nearest. In that state the electron traps itself. 26% of its orbital is on one Pb, with 45% in all on five O nearby. The Pb's 6 bonds to O, of 2.11 to 2.33 Å, lengthen by between 0.09 and 0.18 Å.", "H is bonded at −1 as it is at +1, so it isn't a hydride there, and the two electrons are on the host.", "With the Fermi level at the valence-band top, the formation energy is 1.09 eV at a charge of 0. By these runs that charge is never stable.", "Steam and hydrogen's other gaseous compounds are counted only as solids at 0 K, so in a crystal that hydrogen reduces easily the true formation energy is higher. With the Fermi level less than 0.55 eV above the valence-band top its energy is below zero, so it would form until it had pushed the Fermi level back.", "The remaining notes are on the crystal's structure and ground state.", "Learned potentials relaxed some other structures of this formula and put them higher, and DFT didn't calculate them, so one may still be lower."]}, "run_times": {"this_property": ["Our DFT code, r²SCAN single point (20 atoms, 36 k-points): 13 s on 4 vCPUs (AMD EPYC).", "Our DFT code, HSE06 single point with band energies (20 atoms, 75 k-points, bands at 2 k-points): 4.9 min on 16 vCPUs (AMD EPYC).", "Our DFT code, r²SCAN single point with band energies (20 atoms, 75 k-points, bands at 4 k-points): 28 s on 4 vCPUs (AMD EPYC).", "Our DFT code, r²SCAN DFPT Γ-point phonons, permittivity and Born charges with their ground state (20 atoms, 60 k-points, further k-points of its own for the field's response): 88 s on 16 vCPUs (AMD EPYC).", "pydefect, finite-size charge corrections, 20 runs: 2 to 4 s each on 4 vCPUs (AMD EPYC), summing to 59 s.", "Its runs, timed or not, include those on the perfect crystal, and any on an element, but not those behind its hull of competing phases."]}}